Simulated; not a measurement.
{"material": "amorphous SiO₂/largely crystalline HfO₂ with an oxide layer of 50% In and 50% Sn", "family": "dipole layers between amorphous silica and largely crystalline hafnia", "design": {"dopant": "Sn", "codopant": "In", "share": 50}, "added_cations_1e14_per_cm2": {"In": 3.63, "Sn": 3.63}, "method": "Learned potentials made this structure. NEP89 quenched the two films, and PET-MAD relaxed them, and then, with every mass set to 25 u, melted the middle of the stack at 5000 K, held it at 3200 K for 4.5 ps, cooled it to 1400 K in 9 ps and then to 100 K, and relaxed it. r²SCAN at 500 eV (PAW, Γ point, dipole correction) then relaxed it for up to 12 steps, towards 0.12 eV/Å. Atoms tagged 0 stayed where the potentials put them, and those tagged 2 moved as one body. The undoped stacks' and crystalline oxides' values were calculated beforehand in the DFT code, with the same PAW files. A threshold shift is the vacuum step of a blank, which is the same stack with a layer of HfO₂, less this stack's.", "check_against_measurements": "This method missed its check: for six elements, differences between mean shifts were 0.32 V off, where 0.25 was allowed and predicting no change gives 0.44. That supports a large change's direction, and not its size. The other quantities are unchecked. No measured shift was compared for In. No measured shift was compared for Sn.", "limits": "There is no silicon channel, gate metal or fixed charge, and the layer was put at the interface by hand. The potentials have no explicit long-range electrostatics. PET-MAD's energies favour large dipoles more than r²SCAN's do, so it probably exaggerates differences between layers. The slab's free faces can set its gap. The melt's height is fixed by an assumed volume for each oxide, which the added thickness mostly repeats.", "note": "This is one small glass. Its step scatters from glass to glass by 0.6 to 1.2 V, depending on the layer, so only the mean of many is a prediction. A state's shares are as the DFT code divides it among the atoms, and another division would give other shares.", "zero_of_the_shifts": "The blank only adds HfO₂ to HfO₂, which should shift nothing, yet its vacuum step lies 0.26 ± 0.05 V from that of the stack with no layer, for an unknown cause. So the zero of these shifts is unsure by about that much, and those from the blank were mostly more negative than the measured ones. This layer's mean shift is negative from the blank and positive from the stack with no layer, so the calculation doesn't show which way it moves a threshold.", "threshold_shift_of_all_cells_V": {"mean": -0.106, "standard_error": 0.069, "cells": 125, "mean_from_the_stack_with_no_layer": 0.149}, "r2SCAN": {"vacuum_step_hafnia_less_silica_eV": -1.315, "slab_gap_eV": 3.095, "highest_filled_state_shares": {"O": 0.96, "Si": 0.0, "Hf": 0.03, "Sn": 0.0, "In": 0.01}, "lowest_empty_state_shares": {"O": 0.59, "Si": 0.05, "Hf": 0.03, "Sn": 0.17, "In": 0.16}, "threshold_shift_V": -0.308, "largest_force_left_eV_per_angstrom": 0.115, "dopants": {"In": {"effective_coordination_number": 5.31, "oxygen_bond_angstrom": 2.172, "share_of_its_oxygens_on_Si": 0.16, "share_of_its_oxygens_on_Hf": 0.79}, "Sn": {"effective_coordination_number": 4.81, "oxygen_bond_angstrom": 2.009, "share_of_its_oxygens_on_Si": 0.47, "share_of_its_oxygens_on_Hf": 0.29}}, "Si_O_Si_bridges": 40, "oxygens_on_one_Si": 15, "O_O_bonds": 0}, "structure_from_the_learned_potentials": {"cell_angstrom": [10.5, 10.5, 29.0], "elements": "O Si O Si O O O Si Si Si Si O O O O O O O Si O O O O O O O O Si Si O O O Si Si Si Si O O O O O Si O Si Si O O Si O O O Si Si Si O O Si O O O O O O O O O O Si Si O O Si O O O O Hf O Hf O Hf O O O O O O O Hf O O O O Hf O Hf Hf Hf Hf Hf O O O O O O O O Hf Hf O O O O O O O O Hf Hf O O Hf O Hf O O Hf O Hf O Hf O O Hf O Hf O Hf Hf O Hf O O O O O O O O O Sn Sn O O O O In O O O In In Sn In Sn", "tags": "1110001101110111100011001101110100101100111100011110000000010000010000011221121111111212211212212211222212111121112221121222222221121121221211221111111111111111111111", "positions_angstrom": [[3.382, 3.452, 15.026], [3.193, 2.484, 11.93], [7.298, 4.759, 12.612], [8.991, 2.382, 6.296], [5.299, 9.043, 7.195], [9.316, 6.219, 5.21], [10.416, 2.988, 10.475], [8.035, 0.95, 11.926], [4.609, 7.704, 7.778], [0.356, 4.504, 10.152], [4.716, 2.838, 14.297], [1.394, 0.563, 10.384], [9.418, 9.768, 7.557], [9.431, 0.901, 9.268], [5.382, 6.387, 11.591], [0.513, 5.556, 11.368], [4.091, 5.279, 9.649], [3.86, 3.095, 8.083], [1.38, 1.75, 6.655], [6.755, 5.609, 5.202], [9.681, 0.998, 11.861], [4.683, 7.764, 9.378], [10.026, 8.776, 5.209], [5.055, 3.831, 5.943], [5.926, 3.738, 14.849], [7.398, 1.561, 10.5], [8.08, 2.36, 7.65], [4.214, 6.686, 10.514], [6.977, 5.956, 11.602], [8.301, 8.521, 14.369], [10.437, 7.407, 7.408], [7.775, 9.852, 12.12], [5.292, 5.45, 5.876], [2.692, 6.386, 6.227], [2.657, 0.974, 9.379], [8.342, 5.941, 8.836], [2.825, 7.262, 11.112], [7.319, 5.54, 10.027], [0.071, 2.704, 6.568], [8.96, 0.892, 5.591], [1.829, 4.185, 9.523], [10.418, 1.362, 10.478], [9.811, 5.326, 9.244], [8.515, 8.531, 12.765], [9.948, 10.167, 6.059], [8.339, 5.241, 7.395], [8.464, 3.611, 5.377], [7.858, 1.288, 8.931], [7.835, 7.269, 11.995], [7.45, 1.793, 13.154], [4.527, 2.912, 12.654], [4.161, 2.634, 6.561], [5.199, 0.071, 7.71], [8.218, 5.172, 5.776], [0.951, 0.298, 6.057], [2.693, 2.35, 5.889], [10.4, 7.28, 5.777], [2.547, 5.174, 7.32], [3.906, 0.121, 8.688], [0.022, 8.411, 9.724], [8.208, 7.57, 8.676], [5.4, 6.366, 7.243], [3.919, 6.022, 5.193], [6.625, 0.3, 8.417], [1.715, 1.569, 8.218], [3.455, 1.96, 10.47], [4.995, 1.237, 6.584], [9.597, 8.398, 8.407], [3.162, 4.442, 8.648], [3.12, 7.67, 7.121], [1.366, 6.71, 5.375], [1.748, 6.49, 14.922], [0.367, 1.098, 18.227], [1.855, 9.721, 23.803], [1.856, 6.223, 23.807], [5.413, 6.136, 20.158], [9.265, 7.958, 15.982], [1.854, 2.721, 23.804], [6.74, 9.747, 18.474], [10.212, 9.792, 16.327], [4.091, 1.084, 19.669], [2.896, 6.246, 19.948], [0.909, 2.534, 16.086], [3.052, 7.635, 17.877], [8.174, 0.731, 17.915], [4.26, 4.473, 21.794], [5.699, 7.96, 18.447], [9.51, 4.479, 21.793], [3.006, 7.972, 23.379], [8.157, 2.673, 15.972], [0.124, 9.672, 20.026], [9.514, 7.971, 21.794], [5.796, 4.438, 17.91], [3.003, 0.972, 23.376], [6.781, 0.974, 21.99], [4.1, 7.959, 19.677], [0.42, 9.721, 22.274], [5.671, 6.223, 22.278], [4.336, 4.457, 19.737], [9.384, 8.0, 19.597], [9.507, 0.978, 21.791], [1.535, 4.473, 21.989], [9.546, 9.725, 23.742], [9.544, 2.726, 23.744], [0.169, 6.288, 20.151], [9.548, 6.223, 23.749], [8.308, 2.895, 19.337], [5.243, 6.522, 16.266], [1.555, 2.791, 18.46], [9.453, 4.504, 19.725], [6.785, 4.474, 21.988], [3.125, 1.611, 17.774], [2.836, 2.682, 20.02], [8.121, 9.712, 19.966], [4.256, 0.973, 21.794], [7.107, 6.223, 23.807], [4.297, 9.724, 23.751], [5.413, 2.737, 20.145], [6.861, 6.385, 17.756], [8.252, 0.974, 23.375], [2.998, 9.806, 19.344], [4.297, 6.22, 23.747], [8.256, 7.972, 23.378], [1.54, 7.972, 21.988], [3.003, 4.471, 23.378], [7.104, 2.725, 23.805], [6.787, 7.972, 21.99], [5.667, 2.724, 22.278], [7.106, 9.722, 23.804], [9.376, 0.925, 19.654], [2.756, 9.778, 16.251], [5.668, 9.722, 22.279], [8.221, 6.065, 19.296], [5.416, 9.848, 20.123], [0.418, 2.723, 22.275], [0.359, 4.483, 18.264], [8.254, 4.474, 23.377], [1.532, 0.972, 21.987], [1.615, 6.164, 18.413], [0.42, 6.224, 22.278], [2.11, 5.75, 16.339], [0.826, 7.474, 11.255], [4.262, 7.978, 21.797], [4.294, 2.722, 23.746], [0.18, 2.703, 20.166], [5.559, 1.05, 18.026], [2.985, 7.49, 14.589], [9.788, 3.596, 13.8], [1.727, 5.311, 13.812], [4.787, 1.282, 14.7], [3.019, 4.398, 18.154], [4.028, 8.111, 16.154], [4.217, 0.617, 16.443], [5.454, 9.515, 16.408], [0.314, 7.162, 15.11], [0.271, 7.746, 18.034], [8.155, 6.237, 16.343], [4.136, 4.817, 16.392], [8.132, 8.302, 17.841], [1.86, 2.508, 12.732], [10.128, 8.399, 12.489], [1.352, 9.652, 17.89], [9.689, 1.263, 16.317], [7.854, 3.51, 14.068], [6.991, 2.648, 17.759], [1.14, 3.54, 14.403]]}, "structure_after_r2SCAN": {"cell_angstrom": [10.5, 10.5, 29.0], "elements": "O Si O Si O O O Si Si Si Si O O O O O O O Si O O O O O O O O Si Si O O O Si Si Si Si O O O O O Si O Si Si O O Si O O O Si Si Si O O Si O O O O O O O O O O Si Si O O Si O O O O Hf O Hf O Hf O O O O O O O Hf O O O O Hf O Hf Hf Hf Hf Hf O O O O O O O O Hf Hf O O O O O O O O Hf Hf O O Hf O Hf O O Hf O Hf O Hf O O Hf O Hf O Hf Hf O Hf O O O O O O O O O Sn Sn O O O O In O O O In In Sn In Sn", "tags": "1110001101110111100011001101110100101100111100011110000000010000010000011221121111111212211212212211222212111121112221121222222221121121221211221111111111111111111111", "positions_angstrom": [[3.462, 3.781, 14.761], [3.248, 2.711, 11.765], [7.361, 4.9, 12.592], [8.991, 2.382, 6.296], [5.299, 9.043, 7.195], [9.316, 6.219, 5.21], [10.398, 2.969, 10.379], [8.039, 1.067, 11.894], [4.609, 7.704, 7.778], [0.338, 4.492, 10.128], [4.764, 3.096, 14.044], [1.392, 0.556, 10.375], [9.418, 9.768, 7.557], [9.402, 0.851, 9.282], [5.362, 6.418, 11.589], [0.43, 5.541, 11.35], [4.104, 5.271, 9.646], [3.86, 3.095, 8.083], [1.38, 1.75, 6.655], [6.755, 5.609, 5.202], [9.688, 1.055, 11.858], [4.677, 7.764, 9.376], [10.026, 8.776, 5.209], [5.055, 3.831, 5.943], [5.981, 3.901, 14.727], [7.404, 1.674, 10.471], [8.08, 2.36, 7.65], [4.199, 6.686, 10.502], [6.967, 6.056, 11.566], [8.341, 8.694, 14.277], [10.437, 7.407, 7.408], [7.726, 9.978, 12.045], [5.292, 5.45, 5.876], [2.692, 6.386, 6.227], [2.653, 0.96, 9.371], [8.342, 5.941, 8.836], [2.793, 7.234, 11.072], [7.307, 5.571, 10.02], [0.071, 2.704, 6.568], [8.96, 0.892, 5.591], [1.848, 4.196, 9.56], [10.418, 1.348, 10.454], [9.812, 5.319, 9.21], [8.487, 8.663, 12.668], [9.948, 10.167, 6.059], [8.339, 5.241, 7.395], [8.464, 3.611, 5.377], [7.851, 1.298, 8.926], [7.775, 7.404, 11.928], [7.51, 1.945, 13.125], [4.591, 3.242, 12.406], [4.161, 2.634, 6.561], [5.199, 0.071, 7.71], [8.218, 5.172, 5.776], [0.951, 0.298, 6.057], [2.693, 2.35, 5.889], [10.4, 7.28, 5.777], [2.547, 5.174, 7.32], [3.906, 0.121, 8.688], [0.04, 8.384, 9.71], [8.208, 7.57, 8.676], [5.4, 6.366, 7.243], [3.919, 6.022, 5.193], [6.625, 0.3, 8.417], [1.715, 1.569, 8.218], [3.478, 1.956, 10.413], [4.995, 1.237, 6.584], [9.597, 8.398, 8.407], [3.162, 4.442, 8.648], [3.12, 7.67, 7.121], [1.366, 6.71, 5.375], [1.996, 6.795, 14.688], [0.652, 1.36, 17.978], [2.194, 9.998, 23.53], [2.195, 6.5, 23.535], [5.742, 6.428, 19.869], [9.512, 8.228, 15.776], [2.192, 2.998, 23.531], [7.051, 10.02, 18.252], [10.406, 10.092, 16.082], [4.368, 1.345, 19.401], [3.215, 6.495, 19.687], [1.092, 2.85, 15.918], [3.349, 7.886, 17.621], [8.438, 1.025, 17.74], [4.599, 4.75, 21.521], [5.962, 8.267, 18.148], [9.849, 4.756, 21.52], [3.345, 8.249, 23.106], [8.284, 2.941, 15.88], [0.45, 9.938, 19.752], [9.852, 8.248, 21.522], [6.063, 4.746, 17.701], [3.341, 1.249, 23.104], [7.12, 1.251, 21.718], [4.401, 8.227, 19.411], [0.759, 9.998, 22.001], [6.01, 6.5, 22.006], [4.626, 4.748, 19.46], [9.686, 8.262, 19.35], [9.846, 1.255, 21.518], [1.874, 4.75, 21.716], [9.885, 10.002, 23.469], [9.883, 3.003, 23.471], [0.498, 6.566, 19.883], [9.887, 6.5, 23.477], [8.625, 3.173, 19.146], [5.529, 6.772, 16.02], [1.839, 3.066, 18.17], [9.766, 4.786, 19.466], [7.124, 4.752, 21.715], [3.396, 1.869, 17.486], [3.163, 2.961, 19.735], [8.437, 9.965, 19.737], [4.595, 1.25, 21.521], [7.446, 6.5, 23.534], [4.636, 10.001, 23.479], [5.756, 3.0, 19.82], [7.134, 6.654, 17.544], [8.591, 1.251, 23.103], [3.306, 10.072, 19.076], [4.636, 6.498, 23.474], [8.595, 8.249, 23.105], [1.879, 8.25, 21.715], [3.342, 4.748, 23.105], [7.443, 3.002, 23.532], [7.126, 8.249, 21.717], [6.006, 3.001, 22.005], [7.445, 9.999, 23.532], [9.69, 1.201, 19.417], [3.006, 10.001, 16.008], [6.007, 9.999, 22.006], [8.531, 6.347, 19.07], [5.735, 10.125, 19.87], [0.756, 3.0, 22.002], [0.653, 4.765, 18.0], [8.593, 4.751, 23.104], [1.87, 1.249, 21.714], [1.908, 6.436, 18.152], [0.758, 6.501, 22.005], [2.336, 6.022, 16.082], [0.8, 7.45, 11.268], [4.601, 8.256, 21.524], [4.633, 3.0, 23.473], [0.514, 2.987, 19.895], [5.807, 1.261, 17.75], [3.292, 7.709, 14.333], [9.913, 3.725, 13.711], [1.821, 5.64, 13.562], [4.734, 1.524, 14.358], [3.31, 4.672, 17.868], [4.318, 8.359, 15.892], [4.462, 0.844, 16.165], [5.715, 9.783, 16.055], [0.61, 7.561, 14.866], [0.55, 8.017, 17.763], [8.471, 6.462, 16.17], [4.415, 5.073, 16.107], [8.41, 8.564, 17.618], [1.93, 2.781, 12.577], [10.084, 8.503, 12.375], [1.618, 9.928, 17.627], [9.884, 1.565, 16.105], [7.975, 3.67, 13.997], [7.168, 2.922, 17.712], [1.295, 3.865, 14.232]]}, "run_times": ["melt and quench of 2 cells with the learned potential PET-MAD, 64 runs (166 atoms): 2,500 to 6,075 s each on 4 vCPUs (AMD EPYC, Intel Xeon).", "r²SCAN relaxation, 127 runs (166 atoms): 131 to 1,155 s each on 16 vCPUs (AMD EPYC, Intel Xeon).", "HSE06 single point, 4 runs (166 atoms): 437 to 1,219 s each on 16 vCPUs (AMD EPYC, Intel Xeon)."]}